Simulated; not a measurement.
{"formula": "Ca3C3Te", "space_group": "P-6m2", "property": "relaxed structure and formation energy", "method": {"name": "r²SCAN", "program": "dft", "known_error": "On alloys and other crystals with few anions or none in our tests, it missed measured formation enthalpies by 0.05 eV per atom and volumes by 1.5% on average. Its competing phases and elements may have used any of our builds. Put on one zero, their energies agreed within 0.13 meV per atom in nine of ten, but about one magnetic run in fifty ended in another state."}, "notes": ["A learned potential took the relaxation's first steps, and DFT finished it. No distortion of lower symmetry was looked for, except any that an order of spins or orbitals brings, so the crystal may be unstable against one.", "The values with spin–orbit coupling rest on a further run, with no atom moved. All the others leave it out.", "The hull is built from a list of measured and predicted phases of these elements, in the same method. Most of those were relaxed by a learned potential and then loosely by DFT, which in a few left the potential's cell as it was.", "A label such as Ca1 counts that element's sites, in the structure's order.", "Our list of phases has no other structure of this formula, so none was compared.", "With spin–orbit coupling a gap in r²SCAN is usually too narrow, so it needn't be nearer the real one than the gap without."], "caution": "Some of these results are doubtful; see the notes after them.", "values": {"formation_energy_eV_per_atom": -0.634, "energy_above_hull_meV_per_atom": 116, "cohesive_energy_eV_per_atom": 5.11, "band_gap_eV": 1.02, "gap_is_direct": false, "least_direct_gap_eV": 1.79, "density_g_per_cm3": 3.29, "volume_Å3_per_atom": 20.46, "magnetic_order": "none", "formation_energy_with_spin_orbit_eV_per_atom": -0.631, "band_gap_with_spin_orbit_eV": 0.83, "least_direct_gap_with_spin_orbit_eV": 1.6, "dimensions_of_bonding": 3, "is_polar": false, "nearest_neighbours_Å": {"C–C": 1.33, "Ca–C": 2.4, "Ca–Te": 3.11}, "neighbours": {"Ca1": "9 C (3 at 2.40 and 6 at 2.74 Å)", "Ca2": "3 C at 2.82 Å and 3 Te at 3.11 Å [CaC₃Te₃ octahedron, angles 84 to 95°]", "C1": "2 C at 1.33 Å (180° apart) and 3 Ca at 2.40 Å", "C2": "1 C at 1.33 Å and 6 Ca (3 at 2.74 and 3 at 2.82 Å)", "Te": "6 Ca at 3.11 Å"}, "shortest_distances_of_other_pairs_Å": {"Ca–Ca": 3.69}, "lowest_mixture_of_other_formulas": [{"formula": "Ca2C3", "space_group": "C2/m", "share_of_atoms": 0.714, "formation_energy_eV_per_atom": -0.28, "structure_is_from": "our own calculations"}, {"formula": "CaTe", "space_group": "Fm-3m", "share_of_atoms": 0.286, "formation_energy_eV_per_atom": -1.925, "structure_is_from": "the Materials Project"}], "energy_above_that_mixture_meV_per_atom": 116}, "structure": {"cell": {"a": 4.157, "c": 9.571}, "sites": [["Ca", "1a", 0, 0, 0], ["Ca", "2h", "1/3", "2/3", 0.2929], ["C", "1e", "2/3", "1/3", 0], ["C", "2i", "2/3", "1/3", 0.1391], ["Te", "1b", 0, 0, 0.5]], "relaxed_in": "r²SCAN", "before_relaxation": {"source": "a calculated one from the Open Quantum Materials Database", "space_group": "P-6m2", "cell": {"a": 4.156, "c": 9.57}, "sites": [["Ca", "1a", 0, 0, 0], ["Ca", "2h", "1/3", "2/3", 0.2923], ["C", "1e", "2/3", "1/3", 0], ["C", "2i", "2/3", "1/3", 0.1399], ["Te", "1b", 0, 0, 0.5]]}}, "notes_on_the_results": {"notes": ["Through its 9 C, Ca1 shares faces with 6 Ca, edges with 6 Ca, and corners with 6 Ca. Through its 3 C and 3 Te, Ca2 shares a face with 1 Ca, edges with 9 Ca, and corners with 9 Ca (Ca–C/Te–Ca 135 to 177°).", "The formation energy is relative to fcc Ca, graphite and trigonal Te.", "No moments survive from a start with parallel spins.", "The band gap is indirect, from A to M. The least direct gap lies at A.", "Without spin–orbit coupling, a narrow gap in r²SCAN of a compound of Sb, Te, Hg or Tl can be too wide as well as too narrow."]}, "run_times": {"relaxation_and_ground_state": ["The learned potential PET-MAD, first guess at the structure, which DFT may not use (7 atoms): 13 s on 4 vCPUs (AMD EPYC).", "r²SCAN single point, 3 runs (7 atoms): from 5 s (50 k-points) to 11 s (324 k-points) on 4 vCPUs (AMD EPYC), summing to 26 s.", "r²SCAN relaxation (7 atoms, 147 k-points, 5 steps): 12 s on 4 vCPUs (AMD EPYC).", "r²SCAN single point with band energies, 2 runs (7 atoms, 108 k-points): 9 s (bands at 15 k-points) and 13 s (bands at 61 k-points) on 4 vCPUs (AMD EPYC).", "r²SCAN+SOC single point with band energies (7 atoms, 50 k-points, bands at 9 k-points): 14 s on 4 vCPUs (AMD EPYC).", "r²SCAN+SOC single point with band energies (7 atoms, 50 k-points, with a search for the band edges over many further k-points): 7 s on 16 vCPUs (AMD EPYC).", "Together these used 7.7 vCPU-minutes."]}}